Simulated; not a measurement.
{"fragment": "cyclo[C(CHCH2)CHCHCHCH]", "formula": "C7H7", "face": "CoAl(110)", "about": "Part of a network of reactions for the thermal atomic layer deposition of CoAl on itself. The slab was cut from the crystal at rev-vdW-DF2's lattice (a = 2.839 Å), and is 6.2 Å thick, with its lowest 50% of atoms held and Al and Co outermost. It's the face that NiAl and RhAl have lowest in rev-vdW-DF2, and its surface energy is 5% above that of CoAl's own lowest, (210), at the middle of the film's range of chemical potentials. In rev-vdW-DF2's tests of this slab with Cl, CO and an adatom, a finer k-mesh than the energies' moved an energy of adsorption by up to 0.02 eV (0.8%), a wider cell (where the site was the same) by 0.006 eV (0.3%), and more held layers by 0.04 eV (1.9%), where the percentages are of those energies' mean size. The clean slab has no moment in rev-vdW-DF2, but r²SCAN+rVV10 has a magnetic state that is 41 meV an atom lower, which isn't used.", "method": "Plane-wave PAW DFT. rev-vdW-DF2 made the structures and vibrations, from starts that learned potentials proposed, and r²SCAN+rVV10, optB88-vdW and RPBE are single points on those structures. optB88-vdW is close kin to rev-vdW-DF2, so their agreement shows little, and RPBE has no dispersion, so it binds large fragments too weakly. A star marks what is adsorbed. Each fragment is alone in its cell on a clean face, where a film that grows is crowded and rough. Energies are electronic, with no zero-point energy unless they say so. The slab is Al32Co32, with its lowest 32 atoms held, in a cell of 0.91 nm² by 22.5 Å, with a dipole correction. Its k-mesh is 2×2 shifted for structures and 3×3 shifted for energies, which are extrapolated from a Gaussian smearing of 0.2 eV. Each energy had a search for lower electronic states. rev-vdW-DF2's also tested for a magnet, and the other methods have spin only where it found one. Free molecules and solids were relaxed in rev-vdW-DF2 too, in cells and meshes of their own, and each method has one cutoff for them and the slab. Atoms count as bonded within 1.22 times the sum of their covalent radii plus 0.1 Å, and hollows of different stacking aren't told apart. Wavenumbers are with the slab held still, so by the reduced mass the stretch of a bond to one of its atoms is too low, by up to about half where that atom is much the lighter.", "search": "The learned potential PET-MAD relaxed 112 starts, which were made by docking it at random sites. It then tried 96 changes to the lowest. Another learned potential relaxed 144 more starts. DFT relaxed 5 of the proposed structures.", "known_errors": ["Against 9 binding energies of H, O and small molecules on Ru, Rh and Ir, derived from measurements, the mean absolute error was 0.33 eV (29% of the mean size) in rev-vdW-DF2, 0.49 (43%) in r²SCAN+rVV10, 0.33 (29%) in optB88-vdW and 0.29 (25%) in RPBE. In rev-vdW-DF2, all of them were too strong. RPBE's error is mostly that of NH₃ and two alkanes, which it binds too weakly or not at all. In rev-vdW-DF2, 7 differences between them of over 0.2 eV (0.61 on average) were 25% off, and 100% had the right sign. So rev-vdW-DF2 missed our pass mark (0.2 eV and 25%, with differences under 50% off and 85% right in sign). Trends between faces are barely tested. No measured case had a halogen, a precursor or a large ligand, or was on Mo or a compound.", "A random 75 early fragments were searched again, about three times as hard and from another seed. In rev-vdW-DF2 that found a state over 0.1 eV lower (3% of a mean formation energy) in 6 of them, by at most 0.8 eV. The larger ones among them had had about 50 to 65 starts on PET-MAD, where later ones have 112."], "first_starts_that_became_something_else_on_PET-MAD": {"cyclo[C(CHCH2)CHCCHCH]* + H*": 1, "cyclo[C(CHCH2)CCHCHCH]* + H*": 1, "[CH2][CH]1[C]2[CH][CH][CH][CH]21*": 1}, "formation_energy_eV": {"reaction": "7 CH4(g) → cyclo[C(CHCH2)CHCHCHCH]* + 10.5 H2(g)", "rev-vdW-DF2": 6.03, "r²SCAN+rVV10": 6.68, "optB88-vdW": 6.2, "RPBE": 8.57, "range": "2.54 eV, 37% of their mean size (0.65 eV without RPBE)", "signs": "agree"}, "in_rev-vdW-DF2": {"bonded": "C to 1 Co (×3); C to 1 Al (×2); C to 1 Al and 1 Co (×2)", "bonds_to_the_slab_Å": {"C1–Co(s)": [2.08], "C4–Al(s)": [2.39], "C6–Al(s)": [2.24], "C7–Co(s)": [2.11], "C9–Co(s)": [2.1], "C9–Al(s)": [2.54], "C11–Co(s)": [2.12], "C11–Al(s)": [2.48], "C13–Co(s)": [2.08]}, "own_bonds_Å": {"C1–C4": 1.45, "C4–C6": 1.4, "C6–C7": 1.48, "C7–C9": 1.44, "C9–C11": 1.5, "C6–C13": 1.47, "C11–C13": 1.44}, "bader_charge_e": -1.16, "bader_charges_e": {"C1": -0.16, "C4": -0.17, "C6": -0.23, "C7": -0.17, "C9": -0.22, "C11": -0.25, "C13": -0.17}, "work_function_eV": {"clean": 5.0, "with_it": 4.15}, "d_band_centre_of_the_bonded_atoms_when_clean_eV": -0.72, "largest_move_of_a_slab_atom_Å": 0.17, "wavenumbers_cm-1": "101 106 130 233 252 301 336 397 436 463 571 610 610 680 737 797 807 823 832 895 904 934 935 987 1018 1033 1098 1169 1218 1253 1259 1322 1339 1422 1468 2960 2973 3034 3046 3053 3060 3065", "poses_and_their_eV_above_it_on_the_structures_mesh": [["C to 1 Co (×3); C to 1 Al (×2); C to 1 Al and 1 Co (×2)", 0.0], ["C to 1 Al and 2 Co; H to 1 Co; C to 1 Co (×4); C to 1 Al (×2)", 0.06], ["C to 1 Co (×5); C to 1 Al (×2)", 0.09], ["C to 1 Co (×2); C to 1 Al and 1 Co (×4); C to 1 Al", 0.37]], "structure_Å": "C1 0.00 0.00 1.98; H2 -0.08 -1.02 2.39; H3 -0.78 0.64 2.42; C4 1.33 0.58 2.04; H5 1.41 1.67 2.15; C6 2.52 -0.16 2.03; C7 3.90 0.37 1.91; H8 4.18 1.31 2.39; C9 4.81 -0.75 1.86; H10 5.77 -0.74 2.37; C11 3.99 -2.01 1.85; H12 4.36 -2.91 2.34; C13 2.59 -1.63 1.91; H14 1.86 -2.27 2.39; Co(s) -0.27 0.13 -0.07; Al(s) 2.20 0.18 -0.15; Co(s) 4.68 0.13 -0.04; Al(s) 5.53 -2.22 -0.08; Co(s) 3.05 -2.17 -0.05"}, "run_times": ["a search for a fragment's poses with the learned potential PET-MAD (78 atoms): 658 s on 16 vCPUs (Intel Xeon).", "relaxations with a learned potential, and not DFT (78 atoms): 21 s on one shared H100.", "rev-vdW-DF2 relaxation of a slab, 6 runs (64 to 78 atoms): 17 to 200 s each on 16 vCPUs (AMD EPYC, Intel Xeon).", "rev-vdW-DF2 single point on a slab, with a search for lower electronic states, 4 runs (64 to 78 atoms): 11 to 477 s each on 16 vCPUs (AMD EPYC, Intel Xeon).", "r²SCAN+rVV10 single point on a slab, with a search for lower electronic states, 2 runs (64 to 78 atoms): 62 to 197 s each on 16 vCPUs (AMD EPYC, Intel Xeon).", "optB88-vdW single point on a slab, with a search for lower electronic states, 2 runs (64 to 78 atoms): 23 to 111 s each on 16 vCPUs (AMD EPYC, Intel Xeon).", "RPBE single point on a slab, with a search for lower electronic states, 2 runs (64 to 78 atoms): 15 to 31 s each on 16 vCPUs (AMD EPYC, Intel Xeon).", "rev-vdW-DF2 force constants of an adsorbate by finite differences in the DFT code, 3 runs (78 atoms): 244 to 1,537 s each on 16 vCPUs (AMD EPYC, Intel Xeon)."]}